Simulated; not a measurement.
{"material": "amorphous Si₇₈La₂₂ oxynitride with 16% N", "family": "silicate glasses and oxynitrides", "design": {"base": "Si", "second": "La", "second_percent": 22, "third": null, "third_percent": 0, "fourth": null, "fourth_percent": 0, "nitrogen": 16}, "nominal_atomic_percent": {"La": 8.0, "N": 10.18, "O": 53.45, "Si": 28.36}, "method": "The learned potential PET-MAD-S 1.6 cooled 6 melts of about 99 atoms (starting temperature 3700 to 4300 K) at 81 to 94 K/ps, with its pressure corrected to DFT's, to 45% of their starting temperature, and then to 300 K in a few ps. r²SCAN+rVV10 then relaxed each glass's atoms and volume at 0 K. Springs kept the hot anions from pairing. So fast a quench leaves more disorder than a real glass has, and the composition may really crystallise or unmix. VASP then calculated the cells in r²SCAN+rVV10 at one k-point, without spin. A cell counts as relaxed if no force is over 0.15 eV/Å. A learned potential proposes how the ions follow a strain or a field, and directions in which it slides are pinned. That can leave one cell's modulus a fifth too high. The moduli are Voigt's averages, an upper bound. Neighbours are counted within 1.32 times the cation's usual distance to its three nearest anions, and their means are over the cations. The mean bond length averages each kind of bond's median. The formation energy is from the elements' crystals and molecules, whose runs had their own cutoff and k-meshes, with no correction. ε∞ and the Born charges are plain r²SCAN's. The spectrum is VASP's r²SCAN+U, with a U of 3 eV on La's 4f shell, in Dudarev's form. It is of independent electrons on a 2×2×2 mesh, with the empty bands raised by HSE06's shift from r²SCAN+U's levels. Tauc's line is fitted where α is 30,000 to 200,000 per cm, and no gap is given where it ends well below the cells' lowest transitions. The index is at 633 nm, from ε∞ in a finite field, with that spectrum's dispersion.", "check_against_measurements": {"summary": "Against measurements on dense films and bulk glasses of oxides and oxynitrides, this method's mean error, and its root-mean-square error in a change, were: density 1% low and 5% (45 cases); Young's modulus 18% low and 21% (29 cases); index 1% high and 3% (34 cases); dielectric constant κ 3% low and 37% (76 cases); Tauc gap 13% low and 23% (31 cases, and 1 with no value). Over amorphous materials of all sorts, they were 1% high and 2% for 50 bond lengths, and 1% high and 13% for 53 coordination numbers. No formation energy or thermal conductivity was compared. Those cases had no U on La, so the Tauc gap and the index with it haven't been compared with measurements.", "properties": {"density": {"bar": "met", "least_change_taken_as_resolved": "12%"}, "Young's modulus": {"bar": "missed, with an error in a change of 21% (23% among films), against a bar of 11% and 64% for predicting no change", "least_change_taken_as_resolved": "26%"}, "refractive index": {"bar": "missed, with an error in a change of 4.1% among films, against a bar of 3.5% and 19% for predicting no change", "least_change_taken_as_resolved": "7%"}, "dielectric constant κ": {"bar": "missed, with an error in a change of 37% (45% among films), against a bar of 15% and 90% for predicting no change", "least_change_taken_as_resolved": "45%"}, "Tauc gap": {"bar": "missed, with an error in a change of 23%, against a bar of 9% and 39% for predicting no change", "least_change_taken_as_resolved": "26%"}, "mean bond length": {"bar": "missed, with an error in a change of 2.7% among films, against a bar of 2% and 22% for predicting no change", "least_change_taken_as_resolved": "4%"}, "mean coordination number": {"bar": "missed, with an error in a change of 13% (15% among films), against a bar of 10% and 69% for predicting no change", "least_change_taken_as_resolved": "17%"}}}, "density_g_per_cm3": {"mean": 3.513, "standard_error": 0.048, "cells": 6}, "youngs_modulus_gpa": {"mean": 86.812, "standard_error": 4.204, "cells": 6}, "refractive_index": {"mean": 1.712, "standard_error": 0.012, "cells": 4}, "static_dielectric_constant": {"mean": 8.477, "standard_error": 0.201, "cells": 4}, "tauc_gap_ev": {"mean": 5.339, "standard_error": 0.125, "cells": 4}, "mean_coordination": {"mean": 4.588, "standard_error": 0.032, "cells": 6}, "mean_bond_length_angstrom": {"mean": 1.928, "standard_error": 0.011, "cells": 6}, "formation_energy_ev_per_atom": {"mean": -2.817, "standard_error": 0.007, "cells": 6}, "reuss_lower_bound_on_youngs_modulus_gpa": 78.081, "neighbours": {"La": {"N": {"number": 0.958, "median_distance_angstrom": 2.576}, "O": {"number": 5.688, "median_distance_angstrom": 2.504}}, "N": {"La": {"number": 0.767, "median_distance_angstrom": 2.576}, "Si": {"number": 2.4, "median_distance_angstrom": 1.703}}, "O": {"La": {"number": 0.858, "median_distance_angstrom": 2.504}, "Si": {"number": 1.66, "median_distance_angstrom": 1.636}}, "Si": {"N": {"number": 0.857, "median_distance_angstrom": 1.703}, "O": {"number": 3.143, "median_distance_angstrom": 1.636}}}, "spectrum": {"note": "Near and below the gap it includes the defect states that so fast a quench leaves.", "photon_energy_ev": [4.3, 4.8, 5.3, 5.8, 6.3, 6.8, 7.3, 7.8, 8.3], "epsilon_2": [0.0, 0.001, 0.016, 0.071, 0.271, 0.54, 0.909, 1.34, 1.867]}, "notes_on_the_results": {"remarks": ["HSE06's highest filled and lowest empty levels at Γ, which may be a defect's, lie 4.93, 4.85, 5.17, 4.72 eV apart in the cells. It puts the six levels on each side of the gap 1.04 eV further apart, on average, than r²SCAN+U does.", "Tauc's line is fitted to the cells' mean r²SCAN+U spectrum of independent electrons, raised by that much, where α is 30,000 to 200,000 cm⁻¹. α first reaches 10,000 cm⁻¹ at 5.80 eV and 100,000 cm⁻¹ at 6.90 eV.", "The cells' own indices are 1.718, 1.729, 1.678, 1.723, and those cells' mean density is 3.477 g/cm³."]}, "run_times": ["melt and quench on the learned potential PET-MAD-S 1.6 (with VASP's single points, to correct its pressure), 6 runs (99 atoms): 4,576 to 8,301 s each on 4 vCPUs (AMD EPYC, Intel Xeon).", "r²SCAN+rVV10 relaxation in VASP, 6 runs (99 atoms): 352 to 3,133 s each on 16 vCPUs (AMD EPYC, Intel Xeon).", "r²SCAN response to a field in VASP, 4 runs (99 atoms): 1,913 to 2,752 s each on 16 vCPUs (AMD EPYC).", "r²SCAN+rVV10 force constants in VASP, 4 runs (99 atoms): 773 to 916 s each on 16 vCPUs (AMD EPYC, Intel Xeon).", "r²SCAN+rVV10 elastic constants in VASP, 6 runs (99 atoms): 905 to 3,067 s each on 16 vCPUs (AMD EPYC, Intel Xeon).", "HSE06 levels in VASP, 4 runs (99 atoms): 237 to 408 s each on 16 vCPUs (AMD EPYC).", "r²SCAN response to a field in VASP (again, by damped steps, as the Born charges had missed their sum rule) (99 atoms): 3,582 s on 16 vCPUs (AMD EPYC).", "r²SCAN+U levels in VASP, 4 runs (99 atoms): 174 to 248 s each on 4 vCPUs (AMD EPYC, Intel Xeon).", "r²SCAN+U optical spectrum in VASP, 4 runs (99 atoms): 452 to 605 s each on 16 vCPUs (AMD EPYC, Intel Xeon)."]}